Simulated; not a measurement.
{"formula": "C9H7N7", "space_group": "Pc", "property": "effective masses", "method": {"name": "r²SCAN+rVV10 without spin–orbit coupling or phonons, as the bare bands' conductivity masses, averaged over each edge's carriers at 300 K", "program": "The DFT code and BoltzTraP2 26.3.1"}, "notes": ["A carrier's mass is the harmonic mean over directions.", "The distance to the next band is the least at one k-point, among the states within 0.1 eV of the edge.", "A density-of-states mass gives the effective density of states at 300 K, and can lie under the conductivity mass where a band isn't parabolic.", "Values are capped at 50 mₑ. A heavier mass is only rough, and the interpolation's noise can make it far too light.", "Coordinates of k are in the reciprocal axes of the conventional cell.", "The remaining notes are on the crystal's structure and ground state.", "In a crystal of molecules, the gap in r²SCAN+rVV10 was typically 35 to 45% narrower than by G₀W₀ in our tests."], "caution": "Some of these results are doubtful; see the notes after them.", "structure": {"cell": {"a": 3.6, "b": 7.729, "c": 15.44, "beta": 92.56}, "sites": [["C", "2a", 0, 0.0001, 0], ["C", "2a", 0.1065, 0.1382, 0.9424], ["C", "2a", 0.1165, 0.3096, 0.9713], ["C", "2a", 0.209, 0.0995, 0.8584], ["C", "2a", 0.2331, 0.4396, 0.9174], ["C", "2a", 0.3277, 0.2288, 0.804], ["C", "2a", 0.34, 0.3983, 0.8342], ["C", "2a", 0.4691, 0.4556, 0.193], ["C", "2a", 0.6233, 0.314, 0.3101], ["H", "2a", 0.0334, 0.3429, 0.0358], ["H", "2a", 0.1946, 0.0321, 0.3347], ["H", "2a", 0.2372, 0.4277, 0.4399], ["H", "2a", 0.4188, 0.1961, 0.7401], ["H", "2a", 0.3595, 0.4453, 0.6496], ["H", "2a", 0.6706, 0.282, 0.3777], ["H", "2a", 0.7488, 0.1333, 0.1057], ["N", "2a", 0.0543, 0.1682, 0.4886], ["N", "2a", 0.4682, 0.4661, 0.2812], ["N", "2a", 0.6139, 0.3074, 0.1706], ["N", "2a", 0.7142, 0.2177, 0.2451], ["N", "2a", 0.7954, 0.1353, 0.6123], ["N", "2a", 0.8416, 0.0206, 0.0765], ["N", "2a", 0.9245, 0.2472, 0.5591]], "relaxed_in": "r²SCAN+rVV10", "starting_structure": "a measured one from the Crystallography Open Database"}, "values": {"electron_mass_mₑ": 2.8, "electron_masses_by_direction_mₑ": {"at 2° from c": 1.7, "along b": 3.9, "at 2° from the normal to the bc plane": 4.5}, "electron_density_of_states_mass_mₑ": 2.7, "effective_density_of_conduction_states_at_300_K_per_cm3": 1.1e+20, "conduction_bottom_at": "zone-boundary point k = (0.5, 0, 0)", "distance_to_the_next_conduction_band_eV": 0.02, "hole_mass_mₑ": 12, "hole_masses_by_direction_mₑ": {"along a": 6.2, "normal to the ab plane": 17, "along b": "over 50"}, "hole_density_of_states_mass_mₑ": 11, "effective_density_of_valence_states_at_300_K_per_cm3": 8.6e+20, "valence_top_at": "zone-boundary point k = (0, 0.5, 0)", "distance_to_the_next_valence_band_eV": 0.0}, "ground_state": {"method": "r²SCAN+rVV10", "program": "dft", "energy_above_hull_meV_per_atom": 274, "magnetic_order": "none"}, "notes_on_the_results": {"notes": ["Holes, whose edge lies at the zone-boundary point k = (0, 0.5, 0): 6.16 mₑ along a, 16.7 normal to the ab plane and 55 along b, with a harmonic mean of 12.5. Their density-of-states mass, with all bands and valleys, is 10.6 mₑ. At the edge's own wavevector, the next band lies 0.04 eV lower. Among the states within 0.1 eV of the edge, that vertical distance falls to zero.", "The remaining notes are on the crystal's structure and ground state.", "Its volume ends 5% smaller than in the measured structure from which it began. The calculation leaves out thermal and zero-point expansion."], "on_the_method": {"known_error": "We have no test on crystals of molecules or on bands as narrow as its holes', whose masses depend strongly on the functional, and whose real carriers often hop as small polarons."}}, "run_times": {"this_property": ["r²SCAN+rVV10 single point with band energies, 6 runs (46 atoms, 24 k-points): from 11 s (bands at 19 k-points) to 2.4 min (bands at 320 k-points) on 16 vCPUs (Intel Xeon), summing to 7.3 min.", "BoltzTraP2, band interpolation and Boltzmann transport (46 atoms, 6 bands, 456 irreducible k-points): 15 s on 4 vCPUs (AMD EPYC).", "Together these used 2.0 vCPU-hours."]}}